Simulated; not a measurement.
{"formula": "HfZrO4", "space_group": "Cmmm", "property": "thermal expansion", "method": {"name": "the quasi-harmonic approximation to first order (Grüneisen's relation), by finite displacements in r²SCAN", "program": "The DFT code for the forces and stresses, with our own scripts for the phonons and their sums", "known_error": "In our test of r²SCAN on 31 insulators without moments, mostly simple and all bonded in three dimensions, the mean coefficient near 300 K was typically 9% from the measured one, and nine in ten were within 20%, while the seven whose axes were compared, all uniaxial, were typically 1 × 10⁻⁶/K off along an axis and 4 at worst, which a crystal that expands more may exceed."}, "notes": ["The phonons are frozen waves at 6 special wavevectors, in supercells of up to 24 atoms, with the crystal pulled and pushed by up to 0.8%.", "The modes and the stiffness are kept as at 0 K, so above 300 K a real crystal's coefficient usually rises further than these do.", "The full quasi-harmonic approximation, which lets the crystal soften as it swells, tends to overshoot in insulators. Here it takes each frequency as a straight line in the strain, which raised its value by 1 to 8% in our test on seven cubic crystals.", "Left out are defects, melting and other changes of phase, and any anharmonicity beyond the modes' shift with strain.", "A mean coefficient is over the directions, and at one temperature unless a range is named. The bulk moduli are Reuss's bound. Those at 0 and 300 K are the static lattice's at those temperatures' volumes, so they have only the softening that comes from swelling. The modes are grouped by frequency, and their Grüneisen parameters are weighted by heat capacity. Those, the thermal pressures and any compliances are at the volume of 0 K with zero-point motion, and the mean coefficient is the thermal pressure over three times the modulus there.", "The values leave out spin–orbit coupling.", "The remaining notes are on the crystal's structure and ground state.", "The gap in r²SCAN is typically 20 to 30% too narrow, by our tests."], "caution": "Some of these results are doubtful; see the notes after them.", "values": {"mean_linear_expansion_at_300_K_1e-6_per_K": 3.2, "expansion_by_axis_at_300_K_1e-6_per_K": {"a": 1.8, "b": 2.3, "c": 5.5}, "thermal_pressure_by_axis_at_300_K_MPa_per_K": {"a": 1.7, "b": 1.9, "c": 3.2}, "compliances_at_0_K_per_TPa": {"S11": 2.58, "S22": 2.62, "S33": 2.67, "S12": 0.17, "S13": -0.88, "S23": -0.87}, "mean_linear_expansion_by_temperature_1e-6_per_K": {"100 K": null, "200 K": 2.1, "300 K": 3.2, "400 K": 3.8, "500 K": 4.1, "700 K": 4.5, "1000 K": 4.7, "1300 K": 4.7}, "mean_linear_expansion_from_300_to_1000_K_1e-6_per_K": 4.3, "fully_quasi_harmonic_expansion_at_300_K_1e-6_per_K": 3.3, "mean_gruneisen_parameter_at_300_K": 0.81, "mean_frequency_by_third_of_the_modes_cm-1": {"lowest": 149, "middle": 324, "highest": 572}, "gruneisen_parameter_by_third_of_the_modes": {"lowest": 0.2, "middle": 0.8, "highest": 1.8}, "part_of_mean_expansion_by_third_of_the_modes_1e-6_per_K": {"lowest": 0.3, "middle": 1.2, "highest": 1.7}, "thermal_pressure_at_300_K_MPa_per_K": 2.0, "zero_point_swelling_percent_of_volume": 0.49, "volume_at_300_K_Å3_per_atom": 12.79, "density_at_300_K_g_per_cm3": 7.22, "static_bulk_modulus_GPa": 216, "bulk_modulus_at_0_K_GPa": 212, "bulk_modulus_at_300_K_GPa": 211, "heat_capacity_at_constant_pressure_at_300_K_J_per_K_mol_atoms": 19.4, "specific_heat_at_300_K_J_per_g_K": 0.349}, "structure": {"cell": {"a": 6.856, "b": 6.871, "c": 3.239}, "sites": [["Hf", "2a", 0, 0, 0], ["Zr", "2c", 0.5, 0, 0.5], ["O", "4g", 0.3043, 0, 0], ["O", "4j", 0, 0.1935, 0.5]], "relaxed_in": "r²SCAN", "starting_structure": "a calculated one from the Materials Project"}, "ground_state": {"method": "r²SCAN", "program": "dft", "energy_above_hull_meV_per_atom": 52, "magnetic_order": "none"}, "notes_on_the_results": {"notes": ["As a check, a set that samples the zone more coarsely (4 special wavevectors, in supercells of up to 36 atoms) gives a mean coefficient of 3.0 × 10⁻⁶/K and a mean Grüneisen parameter of 0.75. Along an axis the two sets' coefficients differ by up to 0.5 × 10⁻⁶/K. Both sets were chosen by the learned potentials PET-OMAD and PET-MAD, which give 2.7 and 3.3 × 10⁻⁶/K for the mean coefficient, on structures that the potentials relaxed and DFT didn't.", "At 100 K these wavevectors give a mean coefficient of 0.6 × 10⁻⁶/K, which may be far off and isn't counted as a result, since they stand poorly for the lowest modes.", "In the coarser set of wavevectors, the Grüneisen parameters of the groups of modes differ by up to 0.23, and their mean frequencies by up to 1%.", "Modes with a negative Grüneisen parameter cancel 20% of what the rest adds to the mean coefficient. In the coarser set that share is 30%.", "In DFT the crystal passes our test of stability at the wavevectors that give these numbers, near the volume that zero-point motion gives it. It is stable throughout the zone in the learned potentials PET-OMAD, PET-MAD and PET-OMat, on structures that the potentials relaxed and DFT didn't.", "A separate calculation of its harmonic spectrum, by frozen waves, found no imaginary mode at its own wavevectors.", "The remaining notes are on the crystal's structure and ground state.", "Another structure of this formula, one from the Materials Project in space group I4_1md, lies 15 meV per atom below the crystal."]}, "run_times": {"this_property": ["The learned potential PET-OMAD, relaxation, and quasi-harmonic phonons in supercells (6-atom unit cell): 1.8 min on 4 vCPUs (AMD EPYC).", "The learned potential PET-MAD, relaxation, and quasi-harmonic phonons in supercells (6-atom unit cell): 2.0 min on 4 vCPUs (AMD EPYC).", "The learned potential PET-OMat, relaxation, and quasi-harmonic phonons in supercells (6-atom unit cell): 2.3 min on 4 vCPUs (AMD EPYC).", "r²SCAN single point, 296 runs: from 4 s (6 atoms, 300 k-points) to 87 s (24 atoms, 36 k-points, 525 eV cutoff) on 4 vCPUs (AMD EPYC), summing to 2.1 h.", "r²SCAN single point, 78 runs: from 11 s (24 atoms, 48 k-points) to 65 s (36 atoms, 24 k-points, 525 eV cutoff) on 16 vCPUs, summing to 29 min.", "Together these used 17 vCPU-hours."]}}